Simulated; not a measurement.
{"property": "hyperfine couplings of a paramagnetic defect, as ESR and ENDOR would see them", "host": "bixbyite Y₂O₃", "formula": "Y2O3", "defect": "an interstitial O", "symbol": "O_i", "charge": 1, "spin_S": "1/2", "method": "Every coupling is calculated by DFT, and not measured, in the plane-wave PAW program VASP 6.6.1 (a patched build), with the tensors as in Szász, Hornos, Marsman and Gali (Phys. Rev. B 88, 075202). Each is under its method's name: the screened hybrid HSE06; DD-PBE0, an unscreened hybrid with a share of 1/ε∞ = 0.267 of exact exchange (with ε∞ from r²SCAN in our DFT code); the meta-GGA r²SCAN; or the GGA PBEsol. With less exact exchange a trapped carrier tends to spread further. The cell has 160 sites, on r²SCAN's lattice from our DFT code, with the Γ point alone, a cutoff of 400 eV and the PAW files O and Y_sv. The starting structure and the spin came from an earlier search over sites, shapes and spins, in r²SCAN and HSE06 in our DFT code. HSE06 relaxed it at that spin, aiming at forces under 0.05 eV/Å. Each method was then made self-consistent at that one structure and spin, from HSE06's orbitals. The contact term includes VASP's perturbative term for the core's polarisation at O, which VASP finds with a GGA's potential in every method. It leaves out the frozen core's polarisation at Y. The calculation is scalar-relativistic, with no spin–orbit coupling, and so has no g shift and no orbital term. It has no vibrations either. Nuclear spins, moments and abundances are from EasySpin's table, after Stone (IAEA INDC(NDS)-0658 and 0650).", "lab_check": "For nuclei other than transition-metal guests' own, the method passed its check against 73 measured couplings of 45 centres: HSE06's median error in a coupling's size was 7%, with 65 within 30%. DD-PBE0's was 7%, r²SCAN's 10% and PBEsol's 19%. HSE06's median error in 16 measured quadrupole couplings' sizes was 8%, and 58 of 71 centres had the point group of their source's model. Signs weren't checked, and many of the measured values were read from abstracts or from others' tables. Another 8 measured centres have no finished calculation.", "known_error": "In tests in HSE06 on a few centres, the largest coupling of the atom with the most spin changed by up to 7% in a cell twice as large (5 centres, in SiC, AlN, Si₃N₄ and HfO₂), by up to 3% with a higher cutoff and finer grids (9 centres), and by under 1% when relaxed further (10). In the first two of those tests, weaker couplings changed by up to 11% and 6%. All of those were at the Γ point. For five more centres in smaller cells of InGaZnO₄, In₂O₃ and ZnO, three of them at a mean-value point, the higher cutoff and finer grids changed none by over 4%. In narrower gaps the spin reaches further, and the errors are larger: for Se⁺ in Si, in PBEsol, 512 sites on a mesh changed the nearest Si's coupling by about 20%, and a weaker one by over a factor of two. Each PAW file was tested on a few small radicals or free ions, against all-electron X2C in PySCF in the same functional, with the coupling's operator by our own code. Each isotope below has VASP's error in a for the worst test with s-like spin, and for the worst with pure p or d spin, whose a comes from polarisation alone, where there was such a test. Those errors are percentages of the all-electron HSE06 value, and a positive one lies on the side away from zero. With p or d spin, much of r²SCAN's and PBEsol's difference from HSE06 in a is this error in the core's treatment, so b and the atoms' spins compare the functionals more fairly. The field gradients weren't tested in that way. Quadrupole couplings of B, Zn, Ga, Ge and In may be somewhat off. Searching 61 defects again, with three times the random moves, found a lower state at 7 of their 183 stable charges (4%).", "definitions": "Couplings are for H = S·A·I, with the state's whole spin S, and include the sign of the isotope's magnetic moment. The isotropic part a is the contact term. The axial part b is half of the dipolar principal value of largest size, so an axial tensor has a + 2b along its axis and a − b across it. At g = 2, 28.0 MHz splits a line by 1 mT. Vzz is the electric field gradient's principal value of largest size, and η is |Vxx − Vyy|/|Vzz|. In the methods other than HSE06, b and Vzz are from the principal values whose axes lie nearest to HSE06's. An atom's spin is the net spin, in electrons, of all the space that is nearer to it than to any other atom, so a vacancy's is shared among its neighbours. The parts by angular momentum are those within its PAW sphere, which misses much of a diffuse orbital and can take in some of a neighbour's. Places are in Å from the defect's middle. They and the axes are in the Cartesian frame of the primitive cell below. A small v is a vacancy.", "structure_in_HSE06": {"in_words": "One O lies 0.93 Å from a 4-fold site of O, with 1 O at 1.32 Å and 3 Y at 2.29 to 2.97 Å. Of the host's other atoms, these have drawn apart: Y–O from 2.27 to 3.15 Å.", "atoms_as_element_x_y_z_spin": ["O 0.00 0.00 0.00 0.53", "O -0.78 1.06 -0.11 0.39", "Y 1.61 -0.03 1.63 0.00", "Y -1.40 -0.38 -1.80 -0.01", "O -2.35 -1.42 -0.04 0.02", "O 2.53 1.31 -0.02 0.03", "O 0.23 -1.55 2.48 0.02", "Y 1.06 2.45 -1.31 0.00", "O 0.19 0.99 -2.81 0.01", "O 2.57 -1.57 0.38 0.00", "O 0.15 1.33 2.81 0.00", "O 0.08 -1.93 -2.49 0.00"]}, "spin_on_all_atoms_by_element": {"HSE06": {"O": 1.01, "Y": -0.01}, "DD-PBE0": {"O": 1.01, "Y": -0.01}, "r²SCAN": {"O": 1.02, "Y": -0.02}, "PBEsol": {"O": 1.01, "Y": -0.01}}, "isotopes": {"¹⁷O": {"I": "5/2", "γ/2π_MHz/T": -5.774, "Q_barn": -0.0256, "natural_abundance_percent": 0.038, "tests_on_radicals": {"with s-like spin": {"all_electron_a_in_HSE06_MHz": -275, "VASP's_error_percent": {"HSE06": 3, "r²SCAN": 15, "PBEsol": 6}}, "with pure p spin": {"all_electron_a_in_HSE06_MHz": -58.8, "VASP's_error_percent": {"HSE06": 5, "r²SCAN": 69, "PBEsol": 19}}, "VASP's_error_in_b_in_HSE06_percent": 2}}, "⁸⁹Y": {"I": "1/2", "γ/2π_MHz/T": -2.095, "natural_abundance_percent": 100.0, "tests_on_radicals": {"with pure d spin": "none", "with s-like spin": {"all_electron_a_in_HSE06_MHz": -782, "VASP's_error_percent": {"HSE06": 3, "r²SCAN": 4, "PBEsol": 3}}, "VASP's_error_in_b_in_HSE06_percent": 8}}}, "about_the_shells": "No symmetry was imposed on the runs. The approximate point group has those of the crystal's operations that keep the nearby atoms within 0.07 Å (0.2 Å in a flexible network, if its bonds match), and the main spins and their couplings within 15%, in HSE06 or on a mesh if one was run. Spins and tensors are averaged over it, since the supercell and its k-point often have less symmetry than the defect. Where they split like nuclei by more than that, the group found is too low. A shell is the nuclei of one element that lie about as far from the defect's middle and whose principal values match within about 5% of the largest, by symmetry or by chance. Its values are their mean, and its place, neighbours and axis are those of one of them. Only the defect's own atoms, those with the most spin and the most strongly coupled are given, and none that lies nearly as close to the defect's image in the next cell. The values are for one frozen structure, whose spin can be gathered on fewer atoms than ESR finds. A real centre that hops or tunnels between like distortions shows their average, and one on another of the host's sites may differ.", "approximate_point_group": "C1", "shells": [{"nucleus": "¹⁷O", "count": 1, "role": "the defect's own and the one with the most spin in HSE06", "place_Å": "0.00 0.00 0.00", "neighbours": "1 O at 1.32 Å and 3 Y at 2.29 to 2.97 Å", "spin_on_each_atom": {"HSE06": 0.527, "DD-PBE0": 0.533, "r²SCAN": 0.478, "PBEsol": 0.432}, "spin_in_its_sphere_in_HSE06": {"s": 0.009, "p": 0.446}, "isotropic_a_MHz": {"HSE06": -44.8, "DD-PBE0": -46.0, "r²SCAN": -66.1, "PBEsol": -18.7}, "core's_part_of_a_in_HSE06_MHz": 77.7, "axial_b_MHz": {"HSE06": -93.6, "DD-PBE0": -94.6, "r²SCAN": -85.6, "PBEsol": -74.8}, "principal_values_in_HSE06_MHz": [-232, 49.9, 47.6], "axis_of_b_in_HSE06": "0.69 0.47 -0.55", "quadrupole_coupling_eQVzz/h_MHz": {"HSE06": 15.1, "DD-PBE0": 15.2, "r²SCAN": 14.4, "PBEsol": 13.0}, "η_in_HSE06": 0.81}, {"nucleus": "¹⁷O", "count": 1, "place_Å": "-0.78 1.06 -0.11", "from_the_nearest_atom_with_the_most_spin_Å": 1.32, "neighbours": "1 O at 1.32 Å and 3 Y at 2.31 to 2.60 Å", "spin_on_each_atom": {"HSE06": 0.387, "DD-PBE0": 0.389, "r²SCAN": 0.354, "PBEsol": 0.33}, "spin_in_its_sphere_in_HSE06": {"s": 0.006, "p": 0.318}, "isotropic_a_MHz": {"HSE06": -32.1, "DD-PBE0": -33.1, "r²SCAN": -45.9, "PBEsol": -12.1}, "core's_part_of_a_in_HSE06_MHz": 56.0, "axial_b_MHz": {"HSE06": -69.4, "DD-PBE0": -70.0, "r²SCAN": -63.1, "PBEsol": -56.2}, "principal_values_in_HSE06_MHz": [-171, 39.1, 35.6], "axis_of_b_in_HSE06": "0.70 0.45 -0.55", "quadrupole_coupling_eQVzz/h_MHz": {"HSE06": -14.8, "DD-PBE0": -14.9, "r²SCAN": -15.0, "PBEsol": -14.4}, "η_in_HSE06": 0.91}, {"nucleus": "¹⁷O", "count": 1, "place_Å": "2.53 1.31 -0.02", "from_the_nearest_atom_with_the_most_spin_Å": 2.85, "neighbours": "4 Y at 2.26 to 2.35 Å", "spin_on_each_atom": {"HSE06": 0.027, "DD-PBE0": 0.025, "r²SCAN": 0.045, "PBEsol": 0.053}, "spin_in_its_sphere_in_HSE06": {"s": 0.001, "p": 0.025}, "isotropic_a_MHz": {"HSE06": -4.37, "DD-PBE0": -4.31, "r²SCAN": -7.1, "PBEsol": -3.84}, "core's_part_of_a_in_HSE06_MHz": 4.11, "axial_b_MHz": {"HSE06": -4.98, "DD-PBE0": -4.7, "r²SCAN": -7.5, "PBEsol": -8.22}, "principal_values_in_HSE06_MHz": [-14.3, 0.66, 0.55], "axis_of_b_in_HSE06": "0.85 0.51 0.15", "quadrupole_coupling_eQVzz/h_MHz": {"HSE06": 0.51, "DD-PBE0": 0.51, "r²SCAN": 0.71, "PBEsol": 0.7}, "η_in_HSE06": 0.16}, {"nucleus": "¹⁷O", "count": 1, "place_Å": "0.23 -1.55 2.48", "from_the_nearest_atom_with_the_most_spin_Å": 2.94, "neighbours": "4 Y at 2.22 to 2.33 Å", "spin_on_each_atom": {"HSE06": 0.018, "DD-PBE0": 0.017, "r²SCAN": 0.029, "PBEsol": 0.033}, "spin_in_its_sphere_in_HSE06": {"s": 0.001, "p": 0.017}, "isotropic_a_MHz": {"HSE06": -3.49, "DD-PBE0": -3.44, "r²SCAN": -5.37, "PBEsol": -3.18}, "core's_part_of_a_in_HSE06_MHz": 2.76, "axial_b_MHz": {"HSE06": -3.45, "DD-PBE0": -3.28, "r²SCAN": -5.05, "PBEsol": -5.3}, "principal_values_in_HSE06_MHz": [-10.4, -0.07, -0.01], "axis_of_b_in_HSE06": "0.20 -0.43 0.88", "quadrupole_coupling_eQVzz/h_MHz": {"HSE06": -0.94, "DD-PBE0": -0.94, "r²SCAN": -1.08, "PBEsol": -0.98}, "η_in_HSE06": 0.35}, {"nucleus": "¹⁷O", "count": 1, "place_Å": "-2.35 -1.42 -0.04", "from_the_nearest_atom_with_the_most_spin_Å": 2.75, "neighbours": "4 Y at 2.25 to 2.32 Å", "spin_on_each_atom": {"HSE06": 0.019, "DD-PBE0": 0.018, "r²SCAN": 0.034, "PBEsol": 0.042}, "spin_in_its_sphere_in_HSE06": {"p": 0.017}, "isotropic_a_MHz": {"HSE06": -1.1, "DD-PBE0": -0.99, "r²SCAN": -3.68, "PBEsol": -1.49}, "core's_part_of_a_in_HSE06_MHz": 2.85, "axial_b_MHz": {"HSE06": -3.64, "DD-PBE0": -3.44, "r²SCAN": -5.84, "PBEsol": -6.6}, "principal_values_in_HSE06_MHz": [-8.38, 2.72, 2.34], "axis_of_b_in_HSE06": "0.98 -0.12 0.16", "quadrupole_coupling_eQVzz/h_MHz": {"HSE06": -0.82, "DD-PBE0": -0.82, "r²SCAN": -1.02, "PBEsol": -0.98}, "η_in_HSE06": 0.55}, {"nucleus": "¹⁷O", "count": 1, "place_Å": "0.22 3.73 0.35", "from_the_nearest_atom_with_the_most_spin_Å": 3.75, "neighbours": "4 Y at 2.26 to 2.37 Å", "spin_on_each_atom": {"HSE06": 0.013, "DD-PBE0": 0.012, "r²SCAN": 0.022, "PBEsol": 0.027}, "spin_in_its_sphere_in_HSE06": {"p": 0.012}, "isotropic_a_MHz": {"HSE06": -2.14, "DD-PBE0": -2.1, "r²SCAN": -3.48, "PBEsol": -1.81}, "core's_part_of_a_in_HSE06_MHz": 1.99, "axial_b_MHz": {"HSE06": -2.52, "DD-PBE0": -2.38, "r²SCAN": -3.76, "PBEsol": -4.25}, "principal_values_in_HSE06_MHz": [-7.17, 0.4, 0.34], "axis_of_b_in_HSE06": "0.43 0.89 0.14", "quadrupole_coupling_eQVzz/h_MHz": {"HSE06": -0.65, "DD-PBE0": -0.66, "r²SCAN": -0.6, "PBEsol": -0.52}, "η_in_HSE06": 0.73}, {"nucleus": "⁸⁹Y", "count": 1, "place_Å": "1.61 -0.03 1.63", "from_the_nearest_atom_with_the_most_spin_Å": 2.29, "neighbours": "6 O at 2.16 to 2.32 Å", "spin_on_each_atom": {"HSE06": -0.005, "DD-PBE0": -0.005, "r²SCAN": -0.006, "PBEsol": -0.005}, "spin_in_its_sphere_in_HSE06": {"s": -0.001, "p": -0.003, "d": -0.006}, "isotropic_a_MHz": {"HSE06": 4.12, "DD-PBE0": 4.11, "r²SCAN": 4.51, "PBEsol": 3.74}, "axial_b_MHz": {"HSE06": 0.11, "DD-PBE0": 0.12, "r²SCAN": 0.11, "PBEsol": -0.02}, "principal_values_in_HSE06_MHz": [4.35, 4.1, 3.92], "axis_of_b_in_HSE06": "0.83 0.44 0.34"}, {"nucleus": "⁸⁹Y", "count": 1, "place_Å": "-1.40 -0.38 -1.80", "from_the_nearest_atom_with_the_most_spin_Å": 2.31, "neighbours": "7 O at 2.18 to 2.33 Å", "spin_on_each_atom": {"HSE06": -0.005, "DD-PBE0": -0.005, "r²SCAN": -0.006, "PBEsol": -0.005}, "spin_in_its_sphere_in_HSE06": {"p": -0.003, "d": -0.007, "f": -0.001}, "isotropic_a_MHz": {"HSE06": 2.3, "DD-PBE0": 2.31, "r²SCAN": 2.58, "PBEsol": 1.82}, "axial_b_MHz": {"HSE06": 0.1, "DD-PBE0": 0.1, "r²SCAN": 0.09, "PBEsol": 0.09}, "principal_values_in_HSE06_MHz": [2.49, 2.28, 2.12]}], "agreement_between_methods": {"about": "Each is against HSE06. The overlap is 1 − Σ|s − s′|/Σ(|s| + |s′|) over all atoms, and is 1 where their spins are the same. The counts and the mean are over the shells above that have a principal value of 5 MHz or more in HSE06, and the mean is of the changes' sizes, in the principal value whose axis lies nearest to that of HSE06's largest. DD-PBE0 has nearly HSE06's share of exact exchange in this host, so their agreement is little test.", "DD-PBE0": {"overlap_of_the_atoms'_spins": 0.99, "shells_with_the_same_sign_of_a": "6 of 6", "same_strongest_shell": true, "mean_change_in_the_largest_principal_value_percent": 4}, "r²SCAN": {"overlap_of_the_atoms'_spins": 0.92, "shells_with_the_same_sign_of_a": "6 of 6", "same_strongest_shell": true, "mean_change_in_the_largest_principal_value_percent": 40}, "PBEsol": {"overlap_of_the_atoms'_spins": 0.85, "shells_with_the_same_sign_of_a": "6 of 6", "same_strongest_shell": true, "mean_change_in_the_largest_principal_value_percent": 41}}, "host_crystal": {"space_group": "Ia-3", "primitive_cell_Å": ["5.3045 5.3045 5.3045", "5.3045 -5.3045 -5.3045", "-5.3045 5.3045 -5.3045"], "supercell_matrix": [[-1, 1, 0], [0, -1, 1], [1, 2, 1]], "nearest_image_Å": 15}, "run_times": ["a rough start in PBEsol or PBEsol+U, an HSE06 relaxation, and the couplings in HSE06 and then in the three other methods, in VASP (161 atoms): 10,724 s on 32 vCPUs (Intel Xeon)."]}